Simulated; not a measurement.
{"property": "formation energy and charge levels of a defect in a 2D semiconductor or insulator", "host": "monolayer PtS₂ (1T)", "formula": "PtS2", "defect": "Ni on a site of S", "symbol": "Ni_S", "series": ["Atoms on a site of S, in monolayer PtS₂, with what is put in changing", "Monolayers with Ni on the site of an anion, with the host changing"], "method": "Plane-wave PAW DFT in our DFT code, on a free-standing monolayer that repeats only in its plane, with no symmetry and no vibrations. r²SCAN+rVV10 made 60 rough relaxations in a cell of 36 sites at one k-point, from different sites, remade bonds, random moves and net spins, and from the lowest neutral shapes among 120 relaxations in a learned potential. The search had no starts from the learned potential PET-MAD. In 3,051 other cases its starts gave a neutral form over 0.1 eV (4% of a typical gap) below the other first starts' in 1.0%, and such a form of another defect in 2.4%. That test covered only neutral states. r²SCAN+rVV10 relaxed the lowest few at each charge in the main cell of 75 sites at Γ, and HSE06, which has no dispersion here, relaxed the lowest few of those, and each charge's shape at the next. r²SCAN+rVV10 also tried HSE06's lowest. rev-vdW-DF2 relaxed only r²SCAN+rVV10's lowest, or failing that HSE06's. Each of these three functionals has its own lattice, which is held. Forces were brought under 0.025 eV/Å. The charges from −2 to +2 were tried. The screened hybrid is a single point on HSE06's structure. It is r²SCAN with a share of exact exchange that follows the sheet's calculated screening, from 7% at short range to 100% at long range. Spin–orbit coupling is only in the values that name it, which are single points with any moment along the normal. Each listed charge's lowest state in the main cell was tested by our DFT code's search for lower electronic states. A charged cell is corrected to a lone defect by our own form of the dielectric-slab correction (after Komsa and others, Phys. Rev. X 4, 031044), with r²SCAN+rVV10's static polarisabilities and the far atoms' potentials.", "lab_check_and_known_error": "This kind missed its lab check for levels, sites and ionisation energies, and passed it for the type of doping. The levels were measured by tunnelling in Mo and W dichalcogenides on substrates, while these sheets are free, and are themselves uncertain by 0.1 to 0.35 eV. With spin–orbit shifts added, HSE06's one-electron levels missed 21 measured depths by 0.30 eV on average (14% of the gap, against a mark of 10%), mostly by being shallower, and ordered 87% of clearly different pairs rightly. Its charge transition levels missed 12 by 0.29 eV (15%), the screened hybrid's by 0.27 (14%), and both ordered only 55% rightly. HSE06 had the measured type of doping in 24 of 26 cases, and the site, shape or spin in 10 of 14, some of them measured on thicker crystals, and two hosts' ionisation energies missed by 3% on average. Before doubtful measurements were set aside those were 25 of 29, 10 of 15 and, for three hosts, 6%. No formation energy was checked against a measurement. In r²SCAN+rVV10, and mostly in Mo and W dichalcogenides, a cell about twice as large moved formation energies and levels by 0.02 eV on average (under 1% of the mean energy or gap), though a shallow carrier's can move by 0.2. In that functional VASP repeated 49 formation energies to 0.02 eV on average (0.7% of their mean size), and 99 levels to under 0.01 eV (0.3% of the gap). In 59 cases from across this kind, a search with three times the starts found an HSE06 state that was over 0.1 eV lower (4% of a typical gap) at 10 of 195 charges, by up to 0.85 eV, though at none in a Mo or W dichalcogenide.", "definitions": "A defect counts as named while its guests stay near their sites and no other atom leaves its own by most of a bond. Other defects of the same atoms, such as swaps, weren't searched in full. Charge transition levels are thermodynamic, between the lowest shapes and spins found at each charge, and include the weakly screened energy of charging a sheet in vacuum. Of the band gaps, only the screened hybrid's and G₀W₀'s have that energy too, so a level just beyond another method's edge (a negative depth) can be inside a free sheet's gap. The screened hybrid's depths can be a few tenths of an eV too large, as its gap is mostly wider than G₀W₀'s and lacks spin–orbit coupling. A substrate or a dielectric would narrow the gap, and make donors and acceptors shallower. A carrier spreads over the cell if its mean weight on the outer half of the atoms is over 60% of that on all. A charge that is only such a carrier isn't counted, and a method that doesn't hold a charge has no value for its levels. A defect that is positive at mid-gap acts as a donor, and one that is negative as an acceptor, while a neutral one may still be a deep trap. There two charges are given where a level lies within 0.1 eV, and a neutral defect's spread carrier counts as given up. The screening length is 2π times the in-plane polarisability. One-electron levels are Kohn–Sham eigenvalues above that method's valence band, aligned by the far atoms with no charge correction. They're among the ten bands on either side of the last filled one, less those that spread over the cell. Without spin or spin–orbit coupling each holds two electrons. HSE06's solid reservoirs have r²SCAN+rVV10's cells, which are scaled to its own minimum unless they hold layers, chains or molecules. In a limit that is rich in one of the host's elements, the monolayer sets the other's, and no further compound is considered. A method in which the monolayer is unstable against its elements has no such limits. Heights count from the bent sheet, and nearest atoms are in Å from the defect's middle, with z along the normal. Moments are Hirshfeld's. A small v is a vacancy.", "notes": ["HSE06 suits metals poorly, so its formation energies that rest on metallic Pt are less sure, though the levels don't rest on that. In HSE06, r²SCAN+rVV10 and rev-vdW-DF2 that metal has a cohesion of about 4.9, 6.1 and 5.9 eV an atom.", "The functionals differ over magnetic metals, and HSE06 suits them least, so formation energies from metallic Ni are less sure, though the levels don't rest on that. In HSE06, r²SCAN+rVV10 and rev-vdW-DF2 that metal has 0.9, 0.7 and 0.6 μB, and a cohesion of 3.4, 4.8 and 4.9 eV an atom.", "Ni_S(0) has opposed moments in HSE06, which favours them, so it may be a broken-symmetry stand-in for the true spin state. Its largest moment is 1.1 μB there, and 0.0 in r²SCAN+rVV10.", "Ni_S(-2) fits the model of its charge poorly, so its correction is less sure.", "In HSE06 the level to the charge +2 lies well inside the valence band, and isn't listed."], "host_values": {"lattice_constants_Å": {"HSE06": [3.525], "r²SCAN+rVV10": [3.524], "rev-vdW-DF2": [3.551]}, "bonds_in_HSE06_Å": {"Pt–S": [2.38]}, "band_gap_eV": {"HSE06": 2.69, "screened hybrid": 3.16, "r²SCAN+rVV10": 2.06, "rev-vdW-DF2": 1.76, "r²SCAN+rVV10 with spin–orbit coupling": 2.02, "G₀W₀ from r²SCAN, on HSE06's structure": 3.03}, "valence_band_from_the_vacuum_eV": {"HSE06": -7.02, "screened hybrid": -7.26, "r²SCAN+rVV10": -6.68, "rev-vdW-DF2": -6.56, "r²SCAN+rVV10 with spin–orbit coupling": -6.6}, "static_screening_length_in_r²SCAN+rVV10_Å": 37.1, "carriers_trapped_by_the_perfect_sheet": {"about": "In the same cells and methods, the sheet with no defect was searched for a pair of holes or of electrons that traps itself, from joined atoms and broken bonds, and in HSE06 for a single carrier, from a few distortions. A positive depth means that they are lower trapped than in the band, and a negative one that the state is metastable. No barrier to trapping was calculated, and none of this was checked against a measurement.", "states": [{"carriers": "an electron", "structure_in_HSE06": "No bond is made or broken. The largest moment is 0.37 μB, on Pt.", "transition": "(0/-1)", "below_the_conduction_band_eV": {"HSE06": -0.29, "screened hybrid": 0.0}}, {"carriers": "a hole", "structure_in_HSE06": "No bond is made or broken. The largest moment is 0.27 μB, on S.", "transition": "(+1/0)", "above_the_valence_band_eV": {"HSE06": -0.38}}]}, "formation_energy_eV_per_formula_unit": {"HSE06": -1.43, "r²SCAN+rVV10": -1.1, "rev-vdW-DF2": -0.99}}, "formation_energy_when_neutral_eV": {"from fcc Ni and α-S": {"HSE06": 1.87, "r²SCAN+rVV10": 2.27, "rev-vdW-DF2": 2.06}, "on the two limits": "They are lower bounds, since a guest's own compounds with the host's elements may form first, which can raise them by several eV.", "Pt-rich, with Ni from fcc Ni": {"HSE06": 1.15, "r²SCAN+rVV10": 1.72, "rev-vdW-DF2": 1.57}, "S-rich, with Ni from fcc Ni": {"HSE06": 1.87, "r²SCAN+rVV10": 2.27, "rev-vdW-DF2": 2.06}}, "charge_with_the_Fermi_level_at_mid_gap": {"HSE06": "0", "screened hybrid": "0", "r²SCAN+rVV10": "0", "rev-vdW-DF2": "0"}, "charges_stable_within_the_gap": {"HSE06": [1, 0, -1], "screened hybrid": [1, 0, -1]}, "charge_transition_levels": [{"transition": "(+1/0)", "from_the_vacuum_eV": {"HSE06": -6.45, "screened hybrid": -6.68, "r²SCAN+rVV10": -6.74, "rev-vdW-DF2": -6.76, "r²SCAN+rVV10 with spin–orbit coupling": -6.74}, "above_the_valence_band_eV": {"HSE06": 0.57, "screened hybrid": 0.59, "r²SCAN+rVV10": -0.06, "rev-vdW-DF2": -0.2, "r²SCAN+rVV10 with spin–orbit coupling": -0.14}, "below_the_conduction_band_eV": {"HSE06": 2.12, "screened hybrid": 2.57, "r²SCAN+rVV10": 2.13, "rev-vdW-DF2": 1.96, "r²SCAN+rVV10 with spin–orbit coupling": 2.16}}, {"transition": "(0/-1)", "from_the_vacuum_eV": {"HSE06": -4.85, "screened hybrid": -4.8, "r²SCAN+rVV10": -4.65, "rev-vdW-DF2": -4.57, "r²SCAN+rVV10 with spin–orbit coupling": -4.66}, "above_the_valence_band_eV": {"HSE06": 2.17, "screened hybrid": 2.47, "r²SCAN+rVV10": 2.03, "rev-vdW-DF2": 1.99, "r²SCAN+rVV10 with spin–orbit coupling": 1.94}, "below_the_conduction_band_eV": {"HSE06": 0.52, "screened hybrid": 0.69, "r²SCAN+rVV10": 0.04, "rev-vdW-DF2": -0.23, "r²SCAN+rVV10 with spin–orbit coupling": 0.07}}, {"transition": "(-1/-2)", "from_the_vacuum_eV": {"HSE06": -4.12, "screened hybrid": -4.03, "r²SCAN+rVV10": -3.88, "rev-vdW-DF2": -3.76, "r²SCAN+rVV10 with spin–orbit coupling": -3.81}, "above_the_valence_band_eV": {"HSE06": 2.9, "screened hybrid": 3.24, "r²SCAN+rVV10": 2.8, "rev-vdW-DF2": 2.8, "r²SCAN+rVV10 with spin–orbit coupling": 2.79}, "below_the_conduction_band_eV": {"HSE06": -0.21, "screened hybrid": -0.08, "r²SCAN+rVV10": -0.74, "rev-vdW-DF2": -1.04, "r²SCAN+rVV10 with spin–orbit coupling": -0.77}, "notes_on_the_results": {"caution": ["In HSE06 and the screened hybrid the perfect sheet's own level for trapped electrons is deeper than this one or within 0.2 eV of it, so in this step the defect holds them little better, if at all."]}}], "agreement_of_the_methods": "HSE06, r²SCAN+rVV10 and rev-vdW-DF2 agree on the sign of the formation energy from the elements, and span 0.40 eV, or 18% of the largest. HSE06, screened hybrid, r²SCAN+rVV10 and rev-vdW-DF2 agree on its charge at mid-gap. From the vacuum, the 4 functionals' (+1/0) levels span 0.31 eV, or 12% of HSE06's gap. From the vacuum, the 4 functionals' (0/-1) levels span 0.28 eV, or 10% of HSE06's gap. From the vacuum, the 4 functionals' (-1/-2) levels span 0.36 eV, or 13% of HSE06's gap.", "states": [{"charge": 1, "method": "HSE06", "net_spin_μB": 1, "structure": "One Ni lies 0.26 Å outwards from a site of S, with 3 Pt at 2.51 Å.", "largest_moments_μB": ["Ni 1.08"], "Bader_charges_e": ["Ni +0.47"], "one_electron_levels_in_the_gap_eV": {"HSE06": ["1.91 (×2): up, empty, 50% on S, 39% on Pt, 11% on Ni", "1.96 (×2): down, empty, 48% on S, 38% on Pt, 15% on Ni", "2.62: down, empty, 46% on S, 35% on Pt, 19% on Ni"], "r²SCAN+rVV10 with spin–orbit coupling": ["0.36: empty", "1.16: empty", "1.24: empty", "1.36: empty", "1.43: empty", "2.00: empty"]}, "charge_correction_eV": 0.85, "nearest_atoms": ["Ni 0.00 0.00 1.47", "Pt 0.00 -2.00 -0.04", "Pt -1.73 1.00 -0.04", "Pt 1.73 1.00 -0.04", "S 0.00 2.03 -1.27", "S 1.76 -1.01 -1.27", "S -1.76 -1.01 -1.27", "S -1.74 3.02 1.22", "S 1.75 -3.01 1.22", "S 3.48 -0.01 1.22", "S 1.73 3.02 1.22", "S -1.75 -3.01 1.22", "S -3.48 -0.01 1.22"]}, {"charge": 0, "method": "HSE06", "net_spin_μB": 0, "structure": "One Ni lies 0.11 Å outwards from a site of S, with 3 Pt at 2.44 Å.", "largest_moments_μB": ["Ni 1.07", "S -0.18", "S -0.18", "S -0.18", "Pt -0.11", "Pt -0.11", "Pt -0.11"], "Bader_charges_e": ["Ni +0.49"], "one_electron_levels_in_the_gap_eV": {"HSE06": ["0.30: up, filled, 72% on S, 18% on Pt, 11% on Ni", "2.13 (×2): up, empty, 51% on S, 38% on Pt, 10% on Ni", "0.02: down, filled, 78% on S, 17% on Pt, 5% on Ni", "0.18 (×2): down, filled, 51% on S, 29% on Ni, 19% on Pt"], "r²SCAN+rVV10 with spin–orbit coupling": ["0.01 (×2): filled", "0.11 (×2): filled", "0.20 (×2): filled", "1.71 (×2): empty", "1.86 (×2): empty"]}, "nearest_atoms": ["Ni 0.00 0.00 1.32", "Pt 0.00 -2.03 -0.04", "Pt -1.75 1.01 -0.04", "Pt 1.75 1.01 -0.04", "S 1.75 -1.01 -1.24", "S -1.75 -1.01 -1.24", "S 0.00 2.01 -1.24", "S -1.75 3.03 1.20", "S 1.75 -3.03 1.20", "S 3.50 0.00 1.20", "S 1.75 3.03 1.20", "S -1.75 -3.03 1.20", "S -3.50 0.00 1.20"], "next_states_found": [{"higher_by_eV": {"HSE06": 0.52}, "net_spin_μB": 2, "structure": "One Ni lies 0.19 Å outwards from a site of S, with 3 Pt at 2.48 Å."}]}, {"charge": -1, "method": "HSE06", "net_spin_μB": 1, "structure": "One Ni lies 0.07 Å outwards from a site of S, with 3 Pt at 2.41 and 2.44 (×2) Å.", "largest_moments_μB": ["Ni 1.26", "S -0.14", "S -0.14", "Pt 0.12", "Pt -0.07", "Pt -0.07", "S 0.07"], "Bader_charges_e": ["Ni +0.55"], "one_electron_levels_in_the_gap_eV": {"HSE06": ["0.01: up, filled, 67% on S, 33% on Pt", "0.05: up, filled, 68% on S, 31% on Pt", "0.08: up, filled, 73% on S, 27% on Pt", "0.36: up, filled, 73% on S, 19% on Pt, 9% on Ni", "1.41: up, filled, 57% on S, 34% on Pt, 9% on Ni", "2.08: up, empty, 51% on S, 39% on Pt, 10% on Ni", "0.02: down, filled, 67% on S, 33% on Pt", "0.05: down, filled, 65% on S, 34% on Pt", "0.08: down, filled, 72% on S, 28% on Pt", "0.18: down, filled, 73% on S, 18% on Pt, 9% on Ni", "0.35: down, filled, 51% on S, 28% on Ni, 21% on Pt", "0.71: down, filled, 61% on S, 20% on Ni, 20% on Pt"], "r²SCAN+rVV10 with spin–orbit coupling": ["0.05 (×3): filled", "0.08: filled", "0.12: filled", "0.21 (×2): filled", "0.29: filled", "0.36: filled", "0.40: filled", "0.55: filled", "1.39: filled", "1.70: empty"]}, "charge_correction_eV": 0.75, "nearest_atoms": ["Ni 0.00 0.00 1.29", "Pt -1.75 1.08 -0.02", "Pt 1.75 1.08 -0.02", "Pt 0.00 -2.03 -0.02", "S -1.72 -0.97 -1.20", "S 1.72 -0.97 -1.20", "S 0.00 2.06 -1.21", "S 3.49 0.03 1.21", "S -3.49 0.03 1.21", "S 1.74 -3.06 1.17", "S -1.74 -3.06 1.17", "S -1.76 3.09 1.21", "S 1.76 3.09 1.21"], "next_states_found": [{"higher_by_eV": {"HSE06": 0.33}, "net_spin_μB": 3, "structure": "One Ni lies 0.15 Å outwards from a site of S, with 3 Pt at 2.44 and 2.48 (×2) Å."}]}, {"charge": -2, "method": "HSE06", "net_spin_μB": 2, "structure": "One Ni lies 0.05 Å outwards from a site of S, with 3 Pt at 2.42 Å.", "largest_moments_μB": ["Ni 1.42", "Pt 0.11", "Pt 0.11", "Pt 0.11"], "Bader_charges_e": ["Ni +0.62"], "one_electron_levels_in_the_gap_eV": {"HSE06": ["0.15 (×3): up, filled, 67% on S, 33% on Pt", "0.41: up, filled, 74% on S, 19% on Pt, 7% on Ni", "1.34 (×2): up, filled, 58% on S, 34% on Pt, 8% on Ni", "0.17 (×3): down, filled, 66% on S, 33% on Pt", "0.52: down, filled, 73% on S, 19% on Pt, 8% on Ni", "0.79 (×2): down, filled, 59% on S, 21% on Pt, 20% on Ni"], "r²SCAN+rVV10 with spin–orbit coupling": ["0.03 (×2): filled", "0.08: filled", "0.14 (×3): filled", "0.18: filled", "0.24: filled", "0.32: filled", "0.37: filled", "0.41: filled", "0.45: filled", "0.57: filled", "0.67: filled", "0.75: filled", "1.33: filled", "1.50: filled"]}, "charge_correction_eV": 3.11, "nearest_atoms": ["Ni 0.00 0.00 1.27", "Pt -1.79 1.03 0.00", "Pt 1.79 1.03 0.00", "Pt 0.00 -2.06 0.00", "S 0.00 2.00 -1.17", "S 1.73 -1.00 -1.17", "S -1.73 -1.00 -1.17", "S 1.75 -3.07 1.19", "S -1.75 -3.07 1.19", "S -1.79 3.06 1.19", "S 3.54 0.02 1.19", "S 1.79 3.06 1.19", "S -3.54 0.02 1.19"]}], "run_times": ["r²SCAN+rVV10 single point in our DFT code (36 atoms): 13 s on 4 vCPUs (AMD EPYC).", "r²SCAN+rVV10 rough relaxations of the search, up to eight in turn, in our DFT code, 16 runs (36 atoms): 49 to 977 s each on 4 vCPUs (AMD EPYC 9755).", "relaxations with a learned potential, and not DFT (36 atoms): 2 s on one shared H100.", "r²SCAN+rVV10 single point in our DFT code, 6 runs (75 atoms): 23 to 227 s each on 16 vCPUs (AMD EPYC, AMD EPYC 9755, Intel Xeon Platinum 8259CL).", "r²SCAN+rVV10 relaxation in our DFT code, 10 runs (75 atoms): 60 to 256 s each on 16 vCPUs (AMD EPYC 9755).", "HSE06 single point in our DFT code (75 atoms): 12 s on one H200.", "HSE06 relaxation in our DFT code, 13 runs (75 atoms): 11 to 39 s each on one H100.", "HSE06 search for a lower electronic state in our DFT code, 5 runs (75 atoms): 27 to 84 s each on one H100.", "screened hybrid single point in our DFT code (75 atoms): 20 s on one H200.", "screened hybrid single point with a search for a lower electronic state in our DFT code, 5 runs (75 atoms): 40 to 128 s each on one H100.", "rev-vdW-DF2 single point in our DFT code (75 atoms): 12 s on 16 vCPUs (AMD EPYC).", "rev-vdW-DF2 relaxation with a search for a lower electronic state in our DFT code, 5 runs (75 atoms): 58 to 165 s each on 16 vCPUs (AMD EPYC 9755).", "r²SCAN+rVV10 search for a lower electronic state in our DFT code, 4 runs (75 atoms): 202 to 491 s each on 16 vCPUs (AMD EPYC 9755, Intel Xeon 6975P-C).", "r²SCAN+rVV10 spin–orbit single point in our DFT code (75 atoms): 12 s on one H200.", "r²SCAN+rVV10 spin–orbit single point with a search for a lower electronic state in our DFT code, 4 runs (75 atoms): 18 to 50 s each on one H100."]}